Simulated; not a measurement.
{"formula": "TlMnVSe3", "space_group": "Cmcm", "property": "band gap", "method": {"name": "HSE06, without phonons or spin–orbit coupling", "program": "dft", "known_error": "In our tests on 44 magnetic insulators of 3d metals, HSE06 missed the measured gap, mostly an edge of absorption, by 0.7 eV on average, and was usually too wide."}, "notes": ["Whether the gap is direct is judged in the zone of the magnetic cell, which is twice as large as the crystal's primitive cell and folds its bands.", "Spin–orbit coupling, which is left out, may narrow or close this gap.", "In our tests on 202 insulators with thallium, it took 0.15 eV off the gap in the median, and up to 1.0.", "HSE06 can open a false gap in a magnetic chalcogenide, pnictide or intermetallic compound of V, Cr, Fe, Co or Ni that is really a metal, or make a real gap far too wide: in one of our tests three times the measured one.", "HSE06 with spin–orbit coupling isn't set up here for magnets.", "The remaining notes are on the crystal's structure and ground state.", "Without a U, r²SCAN can turn an insulating sulfide or selenide with moments into a metal, as r²SCAN did GaV₄S₈ in our tests, though most such metals had no gap in HSE06 either.", "r²SCAN can give a metal moments that are too large, or that the real one lacks, and can choose the wrong order."], "values": {"band_gap_eV": 0.14, "gap_type": "direct", "least_direct_gap_eV": 0.14, "band_gap_with_spin_orbit_eV": null}, "structure": {"cell": {"a": 3.733, "b": 14.848, "c": 10.165}, "sites": [["Tl", "4c", 0, 0.251, 0.25], ["Mn", "4c", 0, 0.5422, 0.25], ["V", "4a", 0, 0, 0], ["Se", "4c", 0, 0.9343, 0.25], ["Se", "8f", 0, 0.3793, 0.539]], "relaxed_in": "r²SCAN", "starting_structure": "a calculated one from the Alexandria database"}, "ground_state": {"method": "r²SCAN", "program": "dft", "energy_above_hull_meV_per_atom": 57, "band_gap_eV": 0.0, "band_gap_with_spin_orbit_eV": 0.0, "magnetic_order": "antiferromagnetic"}, "run_times": {"this_property": ["HSE06 single point with band energies, 3 runs (24 atoms, 32 k-points, spin-polarised): from 7.1 min (bands at 4 k-points) to 7.7 min (bands at 12 k-points) on 32 vCPUs (Intel Xeon), summing to 22 min.", "PBEsol+U single point, 4 runs (24 atoms, 6 k-points, spin-polarised): 15 to 41 s each on 4 vCPUs (Intel Xeon), summing to 2.0 min.", "PBEsol+U search for the lowest filling of the orbitals (24 atoms, 6 k-points, spin-polarised, light settings): 6.9 min on 4 vCPUs (Intel Xeon).", "Together these used 13 vCPU-hours."]}}